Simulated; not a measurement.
{"formula": "NiSb2O6", "space_group": "P4_2/mnm", "property": "core-level shift in X-ray photoemission", "of": {"line": "Ni 2p", "reference": "NiAl, in space group 221"}, "method": {"name": "r²SCAN without a U or spin–orbit coupling, with a core electron taken out of one atom in a supercell of 72 atoms, and the valence electrons relaxed (ΔSCF). Our own script subtracts the reference crystal's result", "program": "VASP 6.6.1, with our DFT code and pydefect 0.10.1 for a charged supercell's images", "known_error": "Our only tests on magnets were ten lines of Fe, Co, Ni, NiO, Co₃Sn₂S₂, CuBi₂O₄ and VN (to which r²SCAN gives moments), of which divalent Cu's lay 1.5 eV below the measured one, and the others from 0.7 below to 0.4 above, while in ionic oxides without moments most lines were about 1 eV too high."}, "notes": ["The hole leaves the supercell charged. The screening part includes a correction of +0.47 eV for its periodic images, with the electrons' permittivity of 4.6 to 4.9 that our DFT code gives in PBEsol+U.", "Counted from the valence band's top, as the known error's measurements of such crystals are too, a shift tells as much of that top as of the atom's charge. Counted from the Fermi level, as most spectra are, the line would lie higher by up to that top's real distance from the conduction band. The top is r²SCAN's, whose error differs between kinds of state, so a small shift between two crystals with unlike tops may be the functional's.", "A positive shift is a higher binding energy than the reference's. The initial-state part is from the level's depth in the ground state, and the screening part is positive where the hole is screened less well than in the reference. Satellites, vibrations and surfaces are left out.", "The level's depth is from the crystal's own cell, and the screening part from two runs of the supercell with the same settings, with the hole and without. There the hole's atom is a species of its own, and the others may have softer PAW files.", "The reference was calculated at its measured structure.", "The remaining notes are on the crystal's structure and ground state.", "In our tests on oxides of divalent Mn or Ni, the gap in r²SCAN with a U was mostly too narrow, by up to 1.8 eV.", "r²SCAN+U can choose the wrong magnetic order, or give one to a crystal that really has none."], "caution": "Some of these results are doubtful; see the notes after them.", "values": {"binding_energy_shift_eV": null, "counted_from": "the valence band's top", "reference_counted_from": "the Fermi level"}, "structure": {"cell": {"a": 4.661, "c": 9.256}, "sites": [["Ni", "2a", 0, 0, 0], ["Sb", "4e", 0, 0, 0.3323], ["O", "4f", 0.3097, 0.3097, 0], ["O", "8j", 0.302, 0.302, 0.3284]], "relaxed_in": "r²SCAN+U (U = 2.4 eV on Ni)", "starting_structure": "a calculated one from the Materials Project"}, "ground_state": {"method": "r²SCAN+U", "program": "our DFT code", "energy_above_hull_meV_per_atom": 0, "magnetic_order": "antiferromagnetic"}, "notes_on_the_results": {"notes": ["Without any hole, VASP's electrons ended with other moments or a much narrower gap, and so not in the crystal's own state. These numbers are that other state's, and aren't counted as this crystal's values.", "These are the figures that aren't counted. Ni: 853.60 eV, which is 0.80 higher than in NiAl: −0.97 from the level's depth in the ground state, and +1.77 from the screening of the hole.", "The spins were started in the crystal's antiferromagnetic order, but without its U. The reference, NiAl, is calculated with no moments allowed, so any shift includes what the moments themselves do. The calculated moment on Ni, if it is real, would split the line into a multiplet. That is left out, since the level is averaged over both spins, so a spectrum's tallest peak may lie elsewhere.", "In r²SCAN, whose gaps are usually too narrow, the hole pulls an empty level down to the valence band, and 0.2 electrons fall into it. That makes the energy less sure than usual. If a real hole does so too, its line has satellites, and this is the energy of its best screened part."]}, "run_times": {"this_property": ["Our DFT code, PBEsol+U DFPT permittivity and Born charges with their ground state (36 atoms, 90 k-points, 360-point k-mesh for the field's response in a reduced basis, spin-polarised): 12 min on 32 vCPUs (AMD EPYC).", "pydefect, image-charge correction: 2 s on 4 vCPUs (AMD EPYC).", "Its runs, timed or not, include those on its reference."]}}